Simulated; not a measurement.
{"formula": "Ba3Sr3Sb2N2", "space_group": "P6_3/mmc", "property": "point defect", "of": {"defect": "Sb vacancy", "site": ["Sb", "2a", 0, 0, 0]}, "method": {"name": "r²SCAN+rVV10 supercell at one k-point, searched from several starting structures in PBEsol, corrected for its size, and set against HSE06's band edges", "program": "VASP 6.6.1, with our DFT code for the band edges and the permittivity, and pydefect 0.10.1 for the correction", "known_error": "Seven anion vacancies' levels were 0.6 eV from measured ones on average; formation energies were 0.5 eV off for Schottky and Frenkel pairs, nearly all in halides, and a like calculation of neutral oxygen vacancies was 0.8 eV off."}, "notes": ["Charges from +3 to +1 were calculated, in a supercell of 60 atoms whose images lie 12.6 Å apart. There, at one mean-value k-point, away from Γ, VASP relaxed seven defect structures with PBEsol, and then, with r²SCAN+rVV10, the best at each charge that the defect held. A relaxation stops, often at its first step in the second functional, once it is predicted to gain under 4 meV more in the first or 8 meV in the second, and that gain is counted. One that runs out of steps may have up to 50 meV left. The size correction (after Kumagai and Oba) uses a static permittivity of 28 to 36 by axis. Of two sites it is on the one that is lowest at a charge of +3, by 0.97 eV in PBEsol. Its other charges were started only there, and on another site its levels may differ.", "The remaining notes are on the crystal's structure and ground state.", "Without spin–orbit coupling, a narrow gap in r²SCAN+rVV10 of a compound of Sb, Te, Hg or Tl can be too wide as well as too narrow."], "caution": "Some of these results are doubtful; see the notes after them.", "values": {"host_band_gap_eV": 1.34, "stable_charges": [2, 1, 0], "further_charges_may_be_stable": true, "transition_levels": [{"charges": "+2/+1", "above_valence_band_eV": 0.63, "below_conduction_band_eV": 0.72}, {"charges": "+1/0", "above_valence_band_eV": 1.34, "below_conduction_band_eV": 0.01, "kind": "shallow donor"}], "formation_energy_with_fermi_level_at_valence_band_top_eV": {"+3": -0.54, "+2": -1.12, "+1": -0.49, "0": 0.85}, "formation_energy_with_fermi_level_in_mid_gap_eV": 0.18, "growth_for_these_energies": {"favours_the_defect": "most", "chemical_potentials_from_elements_at_0_K_eV": {"Sb": -3.6}, "in_equilibrium_with": ["the phases into which the crystal would decompose, in its place", "solid Ba₃SbN from the Materials Project", "solid Sr₃SbN from the Materials Project", "solid Ba₁₃Sr₂ from Alexandria", "solid Sr₂N from the Materials Project"]}, "opposite_growth": {"chemical_potentials_from_elements_at_0_K_eV": {"Sb": -1.86}, "in_equilibrium_with": ["the phases into which the crystal would decompose, in its place", "N₂ gas at 1000 K and 1 bar", "solid Ba₃SbN from the Materials Project", "solid Ba₃Sb₂ from our own calculations"], "adds_to_formation_energy_eV": 1.74}, "unpaired_electrons": {"+2": 1, "+1": 0}, "capture_of_a_carrier": {"charge_before": 2, "captures": "electron", "zero_phonon_line_eV": 0.72, "relaxation_energy_eV": 0.23, "mean_phonon_energy_meV": 29, "huang_rhys_factor": 7.9, "classical_barrier_to_nonradiative_capture_eV": 0.25, "emission_peak_if_radiative_eV": 0.48, "emission_width_at_300_K_eV": 0.27}}, "structure": {"cell": {"a": 7.428, "c": 12.553}, "sites": [["Ba", "6h", 0.8277, 0.6554, 0.25], ["Sr", "6g", 0.5, 0, 0], ["Sb", "2a", 0, 0, 0], ["Sb", "2c", "1/3", "2/3", 0.25], ["N", "4f", "1/3", "2/3", 0.6147]], "relaxed_in": "r²SCAN+rVV10", "starting_structure": "a calculated one from the Materials Project"}, "ground_state": {"method": "r²SCAN+rVV10", "program": "our DFT code", "energy_above_hull_meV_per_atom": 12, "magnetic_order": "none"}, "notes_on_the_results": {"notes": ["Aligned by the mean electrostatic potential, HSE06's valence-band top lies 0.32 eV below r²SCAN+rVV10's, and its conduction-band bottom 0.14 eV above r²SCAN+rVV10's, whose gap is 0.88 eV with the supercell's settings. These values leave out spin–orbit coupling, which narrows the ground state's gap by 0.06 eV. Unless it is said below, a deep level stays put while those edges move, so its depth changes by that edge's shift.", "The level (+1/0) is shallow: no supercell had that charge, and a hydrogen-like model with a calculated band mass of 0.46 free-electron masses binds it by under 0.01 eV.", "At a charge of +2, with one unpaired electron, its 6 nearest Sr (at first 3.71 Å away) move by up to 0.3 Å outwards, its 6 nearest Ba (at first 3.84 Å away) move about 0.05 Å outwards, and its 6 nearest N (at first 4.52 Å away) move about 0.05 Å inwards. At a charge of +1, its 6 nearest Sr (at first 3.71 Å away) move by up to 0.2 Å outwards, its 6 nearest Ba (at first 3.84 Å away) move about 0.05 Å outwards, and its 6 nearest N (at first 4.52 Å away) move by under 0.05 Å on average.", "These energies put the crystal 12 meV per atom above its competing phases of other formulas, which is within the functional's error, so it is taken as level with them, which narrows the chemical potentials' range or fixes them.", "At a charge of +2 the defect can capture an electron from the conduction-band bottom, which frees 0.72 eV. The atoms then move, by 2.0 amu^½ Å in mass-weighted distance, and give 0.23 eV to phonons, so the emission peaks at 0.48 eV. Of that relaxation, 0.13 eV is the correction for the cell's size, mostly for the ions' polarisation beyond it. The motion and its forces are only those within the cell. By the forces that set off that motion, the phonons' mean energy is 29 meV, and so the Huang–Rhys factor is 7.9. That makes the band 0.20 eV wide at half its height in the cold, and 0.27 eV at 300 K. The two states' parabolas cross 0.25 eV up, which is the classical barrier to capture without light. Any error in HSE06's gap passes into these energies. Stiff modes rule the phonons' mean energy, so the Huang–Rhys factor is a lower bound. In our tests in GaN, this method's emission peaks were 0.15 to 0.9 eV too low.", "No run was made at a charge of 0, so a deeper state there isn't ruled out. No run was made at a negative charge, since the search stops where PBEsol shows no level of the defect's own for more electrons, so such a state isn't ruled out.", "N₂ is taken as no richer than at 1000 K and 1 bar, and all else is at 0 K. With the Fermi level less than 0.56 eV above the valence-band top its energy is below zero, so it would form until it had pushed the Fermi level back.", "At a charge of +3, where it isn't stable, the last carriers may be the band's own, which only so small a cell holds near the defect."]}, "run_times": {"this_property": ["Our DFT code, r²SCAN single point, 2 runs (20 atoms): 14 s (18 k-points) and 14 s (75 k-points) on 4 vCPUs (Intel Xeon 6975P-C).", "Our DFT code, r²SCAN single point with band energies, 2 runs (20 atoms, 75 k-points): 14 s (bands at 3 k-points) and 87 s (bands at 48 k-points) on 4 vCPUs (Intel Xeon).", "Our DFT code, HSE06 single point with band energies (20 atoms, 48 k-points, bands at 2 k-points): 4.2 min on 32 vCPUs (Intel Xeon).", "Our DFT code, r²SCAN single point with band energies (20 atoms, 48 k-points, bands at 4 k-points): 29 s on 4 vCPUs (Intel Xeon).", "Our DFT code, r²SCAN DFPT Γ-point phonons, permittivity and Born charges with their ground state (20 atoms, 75 k-points, further k-points of its own for the field's response): 6.2 min on 16 vCPUs (Intel Xeon).", "pydefect, finite-size charge corrections, 12 runs: 2 to 4 s each on 4 vCPUs, summing to 33 s.", "Its runs, timed or not, include those on the perfect crystal, and any on an element, but not those behind its hull of competing phases."]}}